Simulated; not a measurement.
{"formula": "HoNiBi", "space_group": "F-43m", "property": "Raman spectrum", "method": {"name": "harmonic modes at Γ, from force constants, Born charges and Raman tensors by perturbation theory in r²SCAN, with Placzek's formula for a powder's areas at 532 nm and 300 K, off resonance", "program": "Our DFT code, with our own scripts for the modes, their symmetries and their areas", "known_error": "In our tests on 40 insulators, half of 110 measured Raman lines were met within 1.4%, and nine in ten within 7%."}, "notes": ["Strongest means of largest area. Widths aren't calculated, and a narrow line may stand taller.", "Only a few kinds of bond are examined in naming a mode's motion, so it may also stretch others.", "The vibrations are calculated without spin–orbit coupling, which can shift them with such heavy atoms.", "Our tests of these vibrations against measurement had no crystal with a partly filled 4f shell in the core.", "Stability away from Γ wasn't calculated.", "The remaining notes are on the crystal's structure and ground state.", "Ho is calculated as trivalent, with its 4f electrons held in the core, so their moment and levels are left out. Its PAW file is pslibrary's, regenerated with an added f projector that was set by agreement with VASP.", "Without spin–orbit coupling, the gap in r²SCAN of a compound of Pb, Bi or Po can be far wider than the real one, as it is in PbTe and Bi₂Te₃.", "The ground state's values with spin–orbit coupling are our DFT code's without it, plus the changes that VASP finds in r²SCAN, since our DFT code can't add it with our PAW files that hold 4f electrons in the core."], "caution": "Some of these results are doubtful; see the notes after them.", "structure": {"cell": {"a": 6.407}, "sites": [["Ho", "4a", 0, 0, 0], ["Ni", "4c", 0.25, 0.25, 0.25], ["Bi", "4b", 0.5, 0.5, 0.5]], "relaxed_in": "r²SCAN", "starting_structure": "a calculated one from the Materials Project"}, "values": {"lines_allowed_by_symmetry": 2, "strongest_line_cm-1": null, "strongest_line_percent_of_area": null, "strongest_line_efficiency_1e-9_per_cm_per_sr": null, "total_efficiency_1e-9_per_cm_per_sr": null, "lines": [{"frequency_cm-1": 134, "symmetry": "T2", "area_percent_of_strongest": null, "kinetic_energy_and_motion": "Ho 50%, Bi 48%"}, {"frequency_cm-1": 168, "symmetry": "T2", "area_percent_of_strongest": null, "kinetic_energy_and_motion": "Ni 85%; stretches Ni–Bi"}], "optical_modes_by_where_symmetry_allows_them": {"Raman and infrared": "2T2"}, "mean_electronic_permittivity": 19.85}, "ground_state": {"method": "r²SCAN", "program": "our DFT code", "energy_above_hull_meV_per_atom": 0, "magnetic_order_without_4f_moments": "none"}, "notes_on_the_results": {"notes": ["In r²SCAN the crystal has almost no gap, so any laser would be in resonance. So the lines' areas are unsettled, and nothing that rests on them counts as a value.", "By the unsettled areas, the line of largest area, at 168 cm⁻¹ and of symmetry T2, has an efficiency of 30750 × 10⁻⁹ per cm and steradian, and 58% of the area of all the transverse lines. Together, they have 53351 × 10⁻⁹ per cm and steradian.", "The line at 134 cm⁻¹ is 74% as strong as the strongest, so the calculation's error could make them change places.", "With a least direct gap of only 0.81 eV in r²SCAN, the Raman strengths are rough, and in our test a gap of 1.2 eV gave ZnO the wrong strongest line. They grow fast as a gap narrows, so any error in the gap shows in them, and a laser of 2.33 eV that is near the real gap, or above it, gives other strengths, by resonance.", "Polar modes are given at their transverse frequencies, with only the Raman area that is scattered within about 15 cm⁻¹ of those. Their longitudinal and oblique waves scatter at other frequencies, up to 179 cm⁻¹, and are left out of the lines, the total and the shares.", "The remaining notes are on the crystal's structure and ground state.", "The ground state's band edges weren't searched for again with spin–orbit coupling, so its gap with that may be too wide."]}, "run_times": {"this_property": ["Our DFT code, r²SCAN DFPT Γ-point phonons, permittivity and Born charges with their ground state (3 atoms, 7×7×7 k-mesh, 10×10×10 non-uniform k-mesh for the field's response in a reduced basis): 1.9 min on 4 vCPUs (AMD EPYC).", "Our DFT code, r²SCAN DFPT Raman tensors and χ⁽²⁾ with their ground state (3 atoms, 5×5×5 k-mesh, 8×8×8 non-uniform k-mesh for the field's response in a reduced basis): 2.4 min on 16 vCPUs (AMD EPYC).", "Together these used 46 vCPU-minutes."]}}